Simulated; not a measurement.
{"formula": "C6H2N10O10", "space_group": "P2_1/c", "property": "refractive index and optical absorption", "method": {"name": "r²SCAN+rVV10 by independent particles, moved to HSE06's gap, without excitons, local fields, phonons or spin–orbit coupling", "program": "dft", "known_error": "In our tests on three crystals of molecules or rare-gas atoms the refractive index was 6 to 9% too high, partly because their relaxed cells are denser than the measured ones."}, "notes": ["Local fields, which are strong in a molecule or a molecular ion, would lower the index most along its bonds, and can halve the birefringence, though they hardly changed a carbonate's.", "The onsets rest on HSE06's gap, which is too narrow in such crystals, and leave out excitons, which lower a real edge and so take back much of that error, or reverse it. In our two tests, that gap lay 0.3 and 0.4 eV above the measured edge of absorption.", "Coordinates of k are in the reciprocal axes of the conventional cell.", "The remaining notes are on the crystal's structure and ground state.", "In a crystal of molecules, the gap in r²SCAN+rVV10 was typically 35 to 45% narrower than by G₀W₀ in our tests."], "values": {"refractive_index_at_long_wavelengths": 1.78, "electronic_permittivity": 3.17, "refractive_index_at_589_nm": 1.83, "refractive_index_at_589_nm_by_polarisation": {"at 45° from a": 1.74, "along b": 1.8, "at 16° from c": 1.94}, "birefringence_at_long_wavelengths": 0.161, "birefringence_at_589_nm": 0.196, "abbe_number": 20, "onset_of_direct_absorption_at_1_per_μm_eV": 4.29, "onset_above_band_gap_eV": 0.49, "onset_of_direct_absorption_at_10_per_μm_eV": 4.33, "direct_absorption_at_589_nm_per_μm": 0, "efficiency_of_an_ideal_solar_cell_0.5_μm_thick_by_direct_absorption_percent": 0.0}, "structure": {"cell": {"a": 7.219, "b": 7.395, "c": 13.47, "beta": 118.54}, "sites": [["C", "4e", 0.0294, 0.1531, 0.1024], ["C", "4e", 0.2285, 0.2425, 0.1481], ["C", "4e", 0.4057, 0.212, 0.1241], ["H", "4e", 0.4656, 0.0738, 0.1374], ["O", "4e", 0.0507, 0.154, 0.7236], ["O", "4e", 0.1925, 0.138, 0.4534], ["O", "4e", 0.3084, 0.7198, 0.7022], ["O", "4e", 0.3934, 0.5231, 0.8368], ["O", "4e", 0.457, 0.203, 0.9666], ["N", "4e", 0.0591, 0.5208, 0.4792], ["N", "4e", 0.0755, 0.719, 0.3487], ["N", "4e", 0.2379, 0.1384, 0.7211], ["N", "4e", 0.3449, 0.2358, 0.5024], ["N", "4e", 0.4129, 0.6655, 0.7983]], "relaxed_in": "r²SCAN+rVV10", "starting_structure": "a measured one from the Crystallography Open Database"}, "ground_state": {"method": "r²SCAN+rVV10", "program": "dft", "energy_above_hull_meV_per_atom": 894, "magnetic_order": "none"}, "notes_on_the_results": {"notes": ["Every transition is moved up by 1.36 eV, which makes the least direct gap 3.80 eV, as in HSE06. That is also its band gap.", "The transition across r²SCAN+rVV10's least direct gap, at the zone-boundary point k = (0.5, 0, 0), is forbidden or nearly so: its Kane energy 2|p|²/m is under 0.01 eV. The first transition at that point whose mean Kane energy is 1 eV or more lies 2.40 eV higher.", "Direct absorption that is under 1 per μm, but can still matter in a thick piece, begins at the least direct gap of 3.80 eV.", "Some polarisation reaches 1 per μm at 4.28 eV, and at 4.40 eV all of them do, a spread of 0.12 eV. The first polarisation lies at 4° from c and the last nearly perpendicular to the bc plane, 90° apart.", "Up to 11 eV, the mean ε₂, smoothed by 0.1 eV, has 7 peaks, of which the lowest in energy and the most prominent are 3.9 at 4.5 eV, 3.4 at 4.8 eV, 5.3 at 6.3 eV and 2.0 at 8.0 eV."]}, "run_times": {"this_property": ["HSE06 single point with band energies (56 atoms, 18 k-points, bands at 6 k-points): 51 s on 32 vCPUs (Intel Xeon).", "r²SCAN+rVV10 single point with independent-particle optics (56 atoms, 36 k-points, 18-point k-mesh for the optics, 282 bands, k·p interpolation between the k-points): 42 s on 16 vCPUs (Intel Xeon).", "r²SCAN+rVV10 single point with independent-particle optics (56 atoms, 36 k-points, 1 k-point for the optics, 75 empty bands): 43 s on 16 vCPUs (Intel Xeon).", "Together these used 50 vCPU-minutes."]}}